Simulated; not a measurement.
{"formula": "KTaP2O6(P2O7)", "space_group": "P2_12_12_1", "property": "point defect", "of": {"defect": "O vacancy", "site": ["O", "4a", 0.0989, 0.399, 0.9158]}, "method": {"name": "r²SCAN supercell at one k-point, searched from several starting structures in PBEsol, corrected for its size, and set against HSE06's band edges", "program": "VASP 6.6.1, with our DFT code for the band edges and the permittivity, and pydefect 0.10.1 for the correction", "known_error": "Seven anion vacancies' levels were 0.6 eV from measured ones on average; formation energies were 0.5 eV off for Schottky and Frenkel pairs, nearly all in halides, and a like calculation of neutral oxygen vacancies was 0.8 eV off."}, "notes": ["Only the nearest neighbours are listed, so longer bonds may be left out. In such a compound of Ta, HSE06's gap may be too wide as well as too narrow, and the levels' depths err with it. The edges' error also passes into the formation energies of charged states, and of those with a shallow or localised carrier.", "The remaining notes are on the crystal's structure and ground state.", "In a wide-gap oxide of Ti, V, Nb, Ta, Mo or W, the gap in r²SCAN is typically 0 to 15% below the measured edge of absorption, by our tests.", "With spin–orbit coupling a gap in r²SCAN is usually too narrow, so it needn't be nearer the real one than the gap without."], "caution": "Some of these results are doubtful; see the notes after them.", "structure": {"cell": {"a": 7.072, "b": 8.453, "c": 17.972}, "sites": [["K", "4a", 0.2402, 0.2006, 0.024], ["Ta", "4a", 0.2273, 0.7812, 0.7906], ["P", "4a", 0.0587, 0.7868, 0.073], ["P", "4a", 0.0803, 0.3921, 0.5729], ["P", "4a", 0.0992, 0.8418, 0.3207], ["P", "4a", 0.0984, 0.4005, 0.8344], ["O", "4a", 0.0083, 0.2688, 0.5119], ["O", "4a", 0.0052, 0.8328, 0.8542], ["O", "4a", 0.042, 0.557, 0.5543], ["O", "4a", 0.0523, 0.8414, 0.4], ["O", "4a", 0.0683, 0.3005, 0.2317], ["O", "4a", 0.0833, 0.8321, 0.7022], ["O", "4a", 0.0989, 0.399, 0.9158], ["O", "4a", 0.1168, 0.2394, 0.3828], ["O", "4a", 0.1346, 0.563, 0.7976], ["O", "4a", 0.15, 0.9361, 0.0919], ["O", "4a", 0.185, 0.9974, 0.2905], ["O", "4a", 0.1978, 0.6384, 0.0787], ["O", "4a", 0.2436, 0.7075, 0.2961]], "relaxed_in": "r²SCAN", "starting_structure": "a calculated one from the Materials Project"}, "values": {"host_band_gap_eV": 5.43, "stable_charges": [2, 0], "further_charges_may_be_stable": true, "transition_levels": [{"charges": "+2/0", "above_valence_band_eV": 2.42, "below_conduction_band_eV": 3.01}], "formation_energy_with_fermi_level_at_valence_band_top_eV": {"+2": -4.24, "+1": -1.54, "0": 0.61}, "formation_energy_with_fermi_level_in_mid_gap_eV": 0.61, "growth_for_these_energies": {"favours_the_defect": "most", "chemical_potentials_from_elements_at_0_K_eV": {"O": -3.08}, "in_equilibrium_with": ["elemental P", "solid KTa(PO₄)₂ from the Materials Project"]}, "opposite_growth": {"chemical_potentials_from_elements_at_0_K_eV": {"O": -1.1}, "in_equilibrium_with": ["O₂ gas at 1000 K and 1 bar"], "adds_to_formation_energy_eV": 1.98}, "capture_of_a_carrier": {"charge_before": 2, "captures": "electron", "zero_phonon_line_eV": 2.74, "relaxation_energy_eV": 2.11, "mean_phonon_energy_meV": 37, "huang_rhys_factor": null, "classical_barrier_to_nonradiative_capture_eV": 0.05, "emission_peak_if_radiative_eV": null, "emission_width_at_300_K_eV": null}}, "ground_state": {"method": "r²SCAN", "program": "our DFT code", "energy_above_hull_meV_per_atom": 0, "magnetic_order": "none"}, "notes_on_the_results": {"notes": ["Charges from +2 to 0 were calculated, in a supercell of 152 atoms whose images lie 11.0 Å apart. There, at one mean-value k-point, away from Γ, VASP relaxed eight defect structures with PBEsol, and then, with r²SCAN, the best at each charge that the defect held. A relaxation stops, often at its first step in the second functional, once it is predicted to gain under 4 meV more in the first or 8 meV in the second, and that gain is counted. One that runs out of steps may have up to 50 meV left. The size correction (after Kumagai and Oba) uses a static permittivity of 6.5 to 8.0 by axis. Of three sites it is on the one that is lowest at a charge of +2, by 0.47 and 1.91 eV in PBEsol. Its other charges were started only there, and on another site its levels may differ. Of the 13 sites that O has, only three were calculated.", "Aligned by the mean electrostatic potential, HSE06's valence-band top lies 0.82 eV below r²SCAN's, and its conduction-band bottom 0.31 eV above r²SCAN's, whose gap is 4.29 eV with the supercell's settings. These values leave out spin–orbit coupling, which narrows the ground state's gap by 0.11 eV. Unless it is said below, a deep level stays put while those edges move, so its depth changes by that edge's shift.", "The level (+2/0) takes more than one electron at once (negative U), and there the charge +1 lies 0.27 eV higher.", "At a charge of +2, one P atom nearby moves 1.6 Å away from the site, and then has 4 O at 1.48 to 1.65 Å. At a charge of 0, its nearest P (at first 1.46 Å away) moves about 0.15 Å inwards.", "At a charge of +2 the defect can capture an electron from the conduction-band bottom, which frees 2.74 eV. The atoms then move, by 12.7 amu^½ Å in mass-weighted distance, and give 2.11 eV to phonons, so the emission peaks at 0.63 eV. Of that relaxation, 0.18 eV is the correction for the cell's size, mostly for the ions' polarisation beyond it. The motion and its forces are only those within the cell. By the forces that set off that motion, the phonons' mean energy is 37 meV, and so the Huang–Rhys factor is 56. That makes the band 0.66 eV wide at half its height in the cold, and 0.84 eV at 300 K. The two states' parabolas cross 0.05 eV up, which is the classical barrier to capture without light. Any error in HSE06's gap passes into these energies. This capture is at the level (+2/+1), 2.70 eV above the valence-band top and 2.74 eV below the conduction-band bottom. That isn't among the levels above, since the state at a charge of +1 misses being stable by 0.27 eV where it comes nearest. In that state, with one unpaired electron and 47% of the atoms' spin on one P, its nearest P (at first 1.46 Å away) moves about 0.2 Å outwards. Stiff modes rule the phonons' mean energy, and far softer ones the atoms' motion, so that Huang–Rhys factor can't be trusted. By these energies so much of what the capture frees goes to phonons that it would hardly give light, so its peak and width are only for information. The electron is taken from its band's edge, though by this method it first traps itself in this crystal, by 0.95 eV, which would lower the zero-phonon line by as much. In our tests in GaN, this method's emission peaks were 0.15 to 0.9 eV too low.", "No run was made at a negative charge, since the search stops where PBEsol shows no level of the defect's own for more electrons, so such a state isn't ruled out.", "O₂ is taken as no richer than at 1000 K and 1 bar, and all else is at 0 K. With the Fermi level less than 2.12 eV above the valence-band top its energy is below zero, so it would form until it had pushed the Fermi level back.", "The remaining notes are on the crystal's structure and ground state.", "The ground state's band edges weren't searched for again with spin–orbit coupling, so its gap with that may be too wide."]}, "run_times": {"this_property": ["Our DFT code, HSE06 single point with band energies (76 atoms, 9 k-points, bands at 1 k-point): 7.1 min on 32 vCPUs (AMD EPYC).", "Our DFT code, r²SCAN single point with band energies (76 atoms, 16 k-points, bands at 4 k-points): 94 s on 16 vCPUs (Intel Xeon).", "Our DFT code, r²SCAN DFPT Γ-point phonons, permittivity and Born charges with their ground state (76 atoms, 8 k-points, further k-points of its own for the field's response): 23 min on 16 vCPUs (Intel Xeon).", "pydefect, finite-size charge corrections, 10 runs: 2 to 4 s each on 4 vCPUs (AMD EPYC), summing to 27 s.", "Its runs, timed or not, include those on the perfect crystal, and any on an element, but not those behind its hull of competing phases."]}}